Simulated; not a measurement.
{"step": "H in the O vacancy → the vacancy + H on a nearby anion, in a cell of charge +1", "site": "a vacancy of O", "place": "0.1 Å into the amorphous Al₂O₃ from interface 1, the upper cation-terminated (001) face of GaAs under Al₂O₃", "stack": "Al₂O₃ on Ga-terminated GaAs(001)", "series": ["the reactions of one O vacancy (at O107, a vacancy of O) in a stack of Al₂O₃ on Ga-terminated GaAs(001), by the reagent", "the step H in the O vacancy → the vacancy + H on a nearby anion, in a cell of charge +1, at the O vacancy of amorphous Al₂O₃ in a stack of Al₂O₃ on Ga-terminated GaAs(001), by its depth at interface 1, the upper cation-terminated (001) face of GaAs under Al₂O₃"], "model": "The clean cell has 257 atoms and is 11.3 × 11.3 Å in the plane. It repeats 18 Å of GaAs and 13 Å of amorphous Al₂O₃, with no vacuum. The cell is a periodic stack of 18 Å of GaAs(001), at its own r²SCAN lattice in the plane, and 13 Å of amorphous Al₂O₃, of about 3.2 g/cm³. The channel's two faces have 31 Ga–O and 2 Ga–H bonds. The film has just enough oxygen to close every shell. The learned potentials NEP89 and PET-MAD melted the film and cooled it over about 140 ps, with restraints that kept the faces' chosen bonds, the layers and a small dipole, and kept it from crystallising. It was chosen from several such quenches for a clean gap and a weak field in the channel, in r²SCAN. r²SCAN made and undid 24 defects in it, to let it settle, and relaxed its atoms and its period. A real interface has many local structures, and this is only one model.", "method": "Plane-wave PAW DFT in our DFT code, with waves that fade out about a cutoff of 510 eV and end at 561, the one k-point (¼, ¼, ¼) and 0.01 eV of Gaussian smearing. A model of springs sketched routes for this step, with its possible partners and the sides from which they meet. A learned potential followed those, and proposed 4 routes. The meta-GGA r²SCAN took a single point at each one's top, and relaxed the ends of the lowest 2, with all atoms free in a fixed lattice. It ran a climbing-image nudged elastic band of five inner images on 1 of them. The screened hybrid HSE06 then relaxed that route's ends and band again. The values in the double range-separated hybrid HISS are single points on HSE06's structures. A charge's periodic images are removed by this study's own solution of Komsa and Pasquarello's model for layered dielectrics. A band edge is the bulk's in the same functional, lined up by the potential in its layer. Every functional's start, top and end were solved with a search for lower electronic states. This is one step at one site of one model, and another mechanism can be lower. The energies have no vibrations, tunnelling or temperature.", "known_errors": "Against 10 measured activation energies of H₂'s reaction with dangling bonds and of the H's loss, with zero-point terms, HSE06 was 0.35 eV off on average (16% of their size). That missed our marks, but beat predicting no change between like cases. The others' mean misses were: HISS 0.36 eV (17%), r²SCAN 0.39 eV (18%). At the Si and Ge of a channel, its barriers counted from H₂ in the gas were on average 0.33 eV too low (21%), and its energies to free an H atom 0.48 eV too high (18%). Some of the measured barriers count from H₂ dissolved in the oxide, which could move that first error by 0.1 eV (6%) either way. Those are all in Si, SiGe, SiC or SiO₂, and no other material's, passivant's or step's energy was checked. In 162 cases drawn at random, a wider search from another seed found a top over 0.1 eV lower in r²SCAN for 11, by up to 1.05 eV (65% of its barrier). In 124 cases, VASP's r²SCAN barrier on the same structures differed by 0.01 eV on average (0.9%).", "notes": ["In r²SCAN another route's end, with the products placed otherwise, lies 0.86 eV under this one's, so the barrier from there is that much higher."], "conventions": "The reaction energy is the end's less the start's. Each is this route's own local minimum, with the reactants or the products side by side, and their lowest form can lie well under it. Atoms keep their numbers in the clean stack, but for added ones and the site's own H, which follow those, and z runs across the layers. Each near atom is given in one periodic image, so a bond may cross the cell's edge. An IAO charge is an atom's charge in our DFT code's intrinsic atomic orbitals. This thin cell's gap is wider than the bulk's, so it can hold a carrier on atoms that it would leave in a thick layer.", "bonds_in_HSE06": {"broken": ["Al172–H258"], "formed": ["Ga99–Al172", "O135–H258"]}, "barrier_eV": {"HSE06": 1.44, "HISS": 1.64, "r²SCAN": 1.42}, "reverse_barrier_eV": {"HSE06": 0.51, "HISS": 0.57, "r²SCAN": 0.4}, "reaction_energy_eV": {"HSE06": 0.93, "HISS": 1.07, "r²SCAN": 1.02}, "agreement_of_the_functionals": {"spread_of_the_barrier": "0.22 eV, or 15% of HSE06's barrier", "all_give_the_reaction_energy_one_sign": true}, "paths": {"HSE06": {"distance_along_it_angstrom": [0.0, 0.76, 1.07, 1.52, 2.26, 2.72, 3.14], "uncorrected_energy_eV": [0.0, 0.34, 0.79, 1.42, 1.03, 0.96, 0.92], "lengths_angstrom": {"Ga99–Al172": [3.66, 3.71, 3.68, 3.65, 3.29, 2.98, 2.82], "Ga99–H258": [2.75, 3.02, 3.1, 3.2, 3.06, 2.81, 2.74], "Ga100–H258": [2.07, 1.81, 1.81, 1.98, 2.32, 2.52, 2.68], "O135–H258": [2.75, 2.17, 1.86, 1.33, 0.99, 0.98, 0.98], "Al172–H258": [1.68, 1.79, 1.93, 2.18, 2.55, 2.6, 2.62]}}, "r²SCAN": {"distance_along_it_angstrom": [0.0, 0.73, 0.95, 1.49, 2.28, 2.98, 3.04], "uncorrected_energy_eV": [0.0, 0.37, 0.66, 1.41, 1.1, 1.01, 1.01], "lengths_angstrom": {"Ga99–Al172": [3.67, 3.7, 3.69, 3.65, 3.18, 2.81, 2.81], "Ga99–H258": [2.79, 3.04, 3.09, 3.22, 2.98, 2.73, 2.73], "Ga100–H258": [1.99, 1.79, 1.78, 1.97, 2.34, 2.64, 2.64], "O135–H258": [2.72, 2.14, 1.94, 1.32, 1.0, 0.98, 0.98], "Al172–H258": [1.69, 1.81, 1.9, 2.2, 2.56, 2.62, 2.62]}}}, "hydrogen's_vibrations_in_r²SCAN": {"moving_atoms_with_all_others_held": ["H258"], "harmonic_modes_per_cm": {"start": [713, 825, 1413], "top": ["1189i", 1035, 1062], "end": [667, 914, 3260]}, "zero_point_energy_to_add_eV": {"barrier": {"H": -0.053, "D": -0.037}, "reverse_barrier": {"H": -0.17, "D": -0.12}, "reaction_energy": {"H": 0.117, "D": 0.083}}}, "rates": {"about": "Estimates as (kT/h) exp(−barrier/kT), with any zero-point term above, and with no entropy or tunnelling. They are for atoms that already lie as at that end, so the supply of a reactant isn't in them. A barrier under 0.15 eV has none, nor has a path with no top between its ends, or an end that is held or that lies over a dip. The isotope ratio is from the harmonic partition functions of the modes above. An error of 0.1 eV is a factor of 18 at 125 °C, and of 6 at 400 °C.", "forward at 125 °C": {"log10_per_second": {"HSE06": -4.6, "HISS": -7.2, "r²SCAN": -4.4}, "spread_in_decades": 2.8, "rate_over_that_with_D_for_every_moving_H": 1.7}, "forward at 400 °C": {"log10_per_second": {"HSE06": 2.8, "HISS": 1.3, "r²SCAN": 2.9}, "spread_in_decades": 1.6, "rate_over_that_with_D_for_every_moving_H": 1.5}, "reverse at 125 °C": {"log10_per_second": {"HSE06": 8.6, "HISS": 7.9, "r²SCAN": 10.0}, "spread_in_decades": 2.1, "rate_over_that_with_D_for_every_moving_H": 4.6}, "reverse at 400 °C": {"log10_per_second": {"HSE06": 10.6, "HISS": 10.2, "r²SCAN": 11.4}, "spread_in_decades": 1.2, "rate_over_that_with_D_for_every_moving_H": 2.6}}, "electrons_in_HSE06": {"gap of GaAs, eV": 1.25, "start": {"iao_charges": {"H258": -0.22, "Al172": 1.2, "Ga99": 0.61, "Ga100": 0.72, "O135": -0.9}, "localised orbitals over the valence edge of GaAs": [{"eV": 1.56, "spin": "both", "filling": 0.0, "largest_shares": {"Ga100": 0.1, "Ga99": 0.07, "H258": 0.05, "As91": 0.04}}]}, "top": {"iao_charges": {"H258": 0.16, "Al172": 1.11, "Ga99": 0.58, "Ga100": 0.48, "O135": -0.81}, "localised orbitals over the valence edge of GaAs": [{"eV": 1.57, "spin": "both", "filling": 0.0, "largest_shares": {"Ga99": 0.13, "Ga100": 0.05, "As96": 0.04, "Ga88": 0.04}}]}, "end": {"iao_charges": {"H258": 0.38, "Al172": 1.03, "Ga99": 0.24, "Ga100": 0.6, "O135": -0.73}, "localised orbitals over the valence edge of GaAs": [{"eV": 1.46, "spin": "both", "filling": 0.0, "largest_shares": {"Ga100": 0.2, "As91": 0.06, "Ga99": 0.06, "As92": 0.05}}]}}, "ends_in_HSE06": {"start": [{"atom": "H258", "bonds_angstrom": {"Al172": 1.681}}, {"atom": "Al172", "bonds_angstrom": {"H258": 1.681, "O109": 1.736, "O234": 1.775, "O116": 1.802}, "bond_angles_degrees": [95.0, 106.7, 109.3, 110.8, 116.5, 117.1]}, {"atom": "Ga99", "bonds_angstrom": {"O111": 1.806, "As89": 2.389, "As96": 2.427}, "bond_angles_degrees": [111.1, 115.4, 133.3]}, {"atom": "Ga100", "bonds_angstrom": {"O112": 1.895, "O222": 2.012, "As91": 2.535, "As92": 2.662}, "bond_angles_degrees": [80.8, 83.3, 90.7, 100.8, 147.5, 163.6]}, {"atom": "O135", "bonds_angstrom": {"Al150": 1.773, "Al240": 1.802, "Al192": 1.927}, "bond_angles_degrees": [96.3, 107.1, 110.1]}], "end": [{"atom": "H258", "bonds_angstrom": {"O135": 0.976}}, {"atom": "Al172", "bonds_angstrom": {"O109": 1.747, "O116": 1.804, "O234": 1.816, "Ga99": 2.816}, "bond_angles_degrees": [84.8, 93.7, 102.2, 112.7, 115.2, 138.6]}, {"atom": "Ga99", "bonds_angstrom": {"O111": 1.9, "As96": 2.525, "As89": 2.541, "Al172": 2.816}, "bond_angles_degrees": [82.5, 94.4, 99.2, 99.3, 127.7, 161.3]}, {"atom": "Ga100", "bonds_angstrom": {"O112": 1.902, "O222": 2.102, "As91": 2.525, "As92": 2.572}, "bond_angles_degrees": [80.3, 84.6, 94.5, 99.2, 155.3, 164.9]}, {"atom": "O135", "bonds_angstrom": {"H258": 0.976, "Al150": 1.848, "Al240": 1.911, "Al192": 2.173}, "bond_angles_degrees": [92.5, 103.9, 110.6, 111.3, 117.8, 117.9]}]}, "near_atoms_in_HSE06_angstrom": {"start": {"H258": [-0.65, 0.49, -1.08], "O135": [0.31, -0.78, 1.16], "Ga100": [1.19, 1.37, -1.39], "Al172": [-1.83, 1.34, -0.24], "O234": [-1.57, 1.21, 1.51], "Al240": [-0.99, -0.32, 2.33], "O222": [0.81, 2.61, 0.14], "Al150": [1.89, -0.7, 1.96], "O111": [-1.67, -2.33, -0.18], "Al192": [-0.17, -2.64, 1.03], "O112": [2.81, 1.07, -0.45], "Ga99": [-1.71, -1.9, -1.94], "O227": [2.31, 1.04, 2.07], "O116": [-3.48, 0.61, -0.21], "O189": [-1.26, -2.09, 2.53], "O109": [-1.72, 3.02, -0.64], "Al201": [2.53, 2.38, 0.75], "O255": [1.5, -2.72, 2.19], "O211": [3.33, -1.34, 1.11], "As92": [2.4, -0.25, -3.13], "Al215": [-0.43, 3.9, 0.49], "O154": [-0.5, 0.28, 3.93], "As91": [0.01, 2.57, -3.29], "Al246": [-4.03, 0.29, 1.52], "Al159": [-2.5, 2.41, 2.53], "As96": [-3.08, -0.37, -3.24], "As89": [-0.2, -3.26, -3.2]}, "top, those over 0.1 Å from the start": {"H258": [0.0, 0.0, 0.0], "O135": [0.28, -0.71, 1.09], "Ga100": [1.0, 1.19, -1.23], "Al172": [-1.74, 1.3, -0.23]}, "end, those over 0.1 Å from the start": {"H258": [0.26, -0.18, 0.36], "Ga100": [1.32, 1.36, -1.55], "Al172": [-1.85, 1.22, -0.33], "Al240": [-1.08, -0.33, 2.38], "Al150": [1.97, -0.73, 2.03], "O111": [-1.6, -2.4, -0.12], "Al192": [-0.2, -2.82, 1.05], "Ga99": [-1.33, -1.24, -1.6], "O109": [-1.68, 2.93, -0.67], "As92": [2.48, -0.23, -3.21], "As89": [-0.25, -3.02, -3.06]}}, "run_times": ["r²SCAN relaxation in our DFT code (257 atoms): 99 s on 16 vCPUs (AMD EPYC).", "r²SCAN single point with a search for lower states in our DFT code, 4 runs (257 atoms): 109 to 348 s each on 32 vCPUs (AMD EPYC, AMD EPYC 9755).", "sketches of the reaction's routes from a model of springs: 5 s on 2 vCPUs (AMD EPYC).", "searches for saddles and their ends with a learned potential, and not DFT (257 atoms): 38 s on one shared H100.", "r²SCAN single point in our DFT code, 4 runs (257 atoms): 69 to 176 s each on 16 vCPUs (AMD EPYC, AMD EPYC 9755).", "r²SCAN relaxation of a reaction's end in our DFT code, 4 runs (257 atoms): 198 to 279 s each on 16 vCPUs (AMD EPYC, Intel Xeon, Intel Xeon 6975P-C).", "r²SCAN elastic band in our DFT code (257 atoms): 846 s on 32 vCPUs (Intel Xeon).", "HSE06 relaxation in our DFT code (257 atoms): 25 s on one H200.", "HSE06 single point with a search for lower states in our DFT code (257 atoms): 46 s on one H200.", "HSE06 relaxation of a reaction's end in our DFT code, 2 runs (257 atoms): 19 s each on one H100.", "HSE06 elastic band in our DFT code (257 atoms): 117 s on one H100.", "HSE06 single point with a search for lower states in our DFT code, 3 runs (257 atoms): 52 to 54 s each on one H100.", "HISS single point with a search for lower states in our DFT code, 3 runs (257 atoms): 65 to 80 s each on one H100.", "HISS single point with a search for lower states in our DFT code (257 atoms): 120 s on one H200.", "r²SCAN displacements of hydrogen in our DFT code, 3 runs (257 atoms): 276 to 643 s each on 16 vCPUs (AMD EPYC, Intel Xeon)."]}